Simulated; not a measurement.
{"formula": "Sr3MgGe2", "space_group": "Ibam", "property": "orbital make-up of the electronic states", "method": {"name": "r²SCAN, with Löwdin's projections of the states", "program": "our DFT code", "known_error": "In our tests on 61 crystals, our DFT code and VASP agreed within 0.05 eV on a centre and 1 point on a share nine times in ten, but another choice of orbitals often changes a share by 10 to 60% of itself, and typically moves a centre by 0.1 eV, or by 0.3 for an early metal's d and 0.7 for a metal's p."}, "notes": ["Our DFT code projects the states on free atoms' orbitals, made orthogonal by Löwdin's method, and our own script averages over energy, so counts and shares are approximate.", "A shell's centre is the mean energy of the middle 80% of its filled states, over all its element's atoms, and its marks are the means around their 10% and 90% points. Its count includes its share of the bonds, so a formally empty shell has one too.", "Energies are from the valence-band top, and states are counted down to −17 eV. A shell may have gaps between its marks, so its centre is a mean and needn't be a level. Weight in a distant band can pull a mark far out, and the centre too.", "The shares of the highest filled and the lowest empty state are means over any states that are degenerate with them. Those within 0.3 eV can differ, since a flatter band nearby can outweigh that state.", "The rest of the states lies in shells that aren't named, such as most elements' outer s, or in no orbital, as between the atoms. Most metals' empty p shells aren't projected on, so their neighbours' counts and shares take in part of that weight.", "The empty d shell of Sr is projected on for the shares, and not for the counts.", "The d shell of Sr is wide enough to take in part of the neighbours' states, so its weight in the filled states can be too high."], "structure": {"cell": {"a": 7.493, "b": 14.792, "c": 6.805}, "sites": [["Sr", "4a", 0, 0, 0.25], ["Sr", "8j", 0.1779, 0.3161, 0], ["Mg", "4b", 0.5, 0, 0.25], ["Ge", "8j", 0.2195, 0.6097, 0]], "relaxed_in": "r²SCAN", "starting_structure": "a calculated one from the Alexandria database"}, "values": {"filled_shells": {"Ge 4s": {"electrons_per_atom": 1.7, "centre_eV": -7.42, "lower_mark_eV": -7.9, "upper_mark_eV": -5.7}, "Ge 4p": {"electrons_per_atom": 4.4, "centre_eV": -1.07, "lower_mark_eV": -2.6, "upper_mark_eV": -0.3}}, "shares_within_0.3_eV_of_the_valence_band_top_percent": {"Ge 4p": 68, "Sr 4d": 27, "the rest": 5}, "shares_within_0.3_eV_of_the_conduction_band_bottom_percent": {"Sr 4d": 63, "Ge 4p": 6, "Ge 4s": 2, "the rest": 29}, "shares_of_the_highest_filled_state_percent": {"Ge 4p": 82, "Sr 4d": 12, "the rest": 6}, "shares_of_the_lowest_empty_state_percent": {"Sr 4d": 60, "Ge 4p": 5, "the rest": 34}}, "ground_state": {"method": "r²SCAN", "program": "our DFT code", "energy_above_hull_meV_per_atom": 70, "magnetic_order": "none"}, "notes_on_the_results": {"notes": ["The remaining notes are on the crystal's structure and ground state.", "At its size, the gap in r²SCAN is typically 20 to 40% too narrow, by our tests, and can be under half the real one."]}, "run_times": {"this_property": ["Our DFT code, r²SCAN single point with density of states, 2 runs (12 atoms, 5×5×5 k-mesh, 9×9×9 k-mesh for the density of states): 30 s each on 16 vCPUs (AMD EPYC).", "Of these, the runs added for the analysis of the shells (methods run: r²SCAN) used 8.0 vCPU-minutes.", "Of these, the runs added for the analysis of the band edges (methods run: r²SCAN) used 8.0 vCPU-minutes.", "A calculation may also rest on runs that weren't added for it."]}}